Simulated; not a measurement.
{"formula": "PrEuCuS3", "space_group": "Pnma", "property": "band gap and magnetic moments under pressure", "method": {"name": "r²SCAN, from cells of slightly less and more volume with the shape and atoms relaxed, at 0 K", "program": "our DFT code", "known_error": "In our tests of r²SCAN on nine mostly stiff crystals without moments, the gap's dE/d ln V was on average 1.0 eV from the measured one and its dE/dP 7 meV per GPa, though a soft crystal's error per GPa can be many times that, and those tests say nothing of a magnet's slopes; none of those tests used our PAW files with 4f in the core."}, "notes": ["With 4f held in the core, the band edges are those of the other electrons, and the real crystal may have a 4f level between them.", "The remaining notes are on the crystal's structure and ground state.", "Pr is calculated as trivalent, with its 4f electrons held in the core, so their moment and levels are left out. Its PAW file is pslibrary's, regenerated with an added f projector that was set by agreement with VASP.", "r²SCAN can make the volume of a compound of divalent Eu 5% too small.", "r²SCAN puts europium's filled 4f states too high, so the real gap may be much wider than r²SCAN's.", "r²SCAN can choose the wrong magnetic order, or give one to a crystal that really has none."], "caution": "Some of these results are doubtful; see the notes after them.", "structure": {"cell": {"a": 11.123, "b": 4.047, "c": 11.473}, "sites": [["Pr", "4c", 0.0136, 0.25, 0.1825], ["Eu", "4c", 0.1819, 0.25, 0.5066], ["Cu", "4c", 0.257, 0.25, 0.7848], ["S", "4c", 0.1191, 0.25, 0.9418], ["S", "4c", 0.2789, 0.25, 0.1929], ["S", "4c", 0.4487, 0.25, 0.8627]], "relaxed_in": "r²SCAN", "starting_structure": "a calculated one from the Materials Project"}, "values": {"gap_slope_with_pressure_meV_per_GPa": -2.4, "gap_slope_with_log_volume_eV": 0.17, "least_direct_gap_slope_with_log_volume_eV": 0.15, "log_moment_slope_with_log_volume": 0.05, "hydrostatic_bulk_modulus_GPa": 71.1}, "ground_state": {"method": "r²SCAN", "program": "our DFT code", "energy_above_hull_meV_per_atom": 0, "band_gap_eV": 0.11, "magnetic_order_without_the_4f_moments_of_Pr": "antiferromagnetic", "kind_of_order_is_decided_in_this_method": false}, "notes_on_the_results": {"notes": ["With 1% less and more volume (steps of 0.01 in ln V), and the shape and atoms relaxed, in the same magnetic order, the pressure changes by +0.73 and −0.69 GPa, which is a bulk modulus of 71.1 GPa. Each 1% of volume changes a by 0.32%, b by 0.34% and c by 0.34%.", "The r²SCAN gap changes by −2 meV when squeezed and by +2 meV when stretched, so dE/d ln V is 0.17 eV and dE/dP is −2.4 meV per GPa.", "The least direct gap changes by −1 meV when squeezed and by +2 meV when stretched, so its dE/d ln V is 0.15 eV and its dE/dP is −2.1 meV per GPa.", "The integral of the spin density's size, which is 1.18 μB per atom, changes by −0.05% when squeezed and by +0.05% when stretched, so d ln m/d ln V is 0.05.", "A slope of under 1 eV in the volume is within the method's error, so even its sign is unsure.", "The remaining notes are on the crystal's structure and ground state.", "The magnetic order is undecided, since the lowest states are too close to rank with confidence."]}, "run_times": {"this_property": ["Our DFT code, r²SCAN relaxation in a fixed cell, 6 runs (24 atoms, 84 k-points, spin-polarised): from 51 s (1 step) to 2.5 min (4 steps) on 16 vCPUs (AMD EPYC), summing to 11 min.", "Our DFT code, r²SCAN single point with band energies, 3 runs (24 atoms, 84 k-points, bands at 66 k-points, spin-polarised): 81 to 89 s each on 16 vCPUs (AMD EPYC), summing to 4.2 min.", "Together these used 4.2 vCPU-hours."]}}